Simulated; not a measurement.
{"formula": "CaMn2Si2", "space_group": "I4/mmm", "property": "orbital make-up of the electronic states", "method": {"name": "r²SCAN, with Löwdin's projections of the states", "program": "our DFT code", "known_error": "In our tests on 61 crystals, our DFT code and VASP agreed within 0.05 eV on a centre and 1 point on a share nine times in ten, but another choice of orbitals often changes a share by 10 to 60% of itself, and typically moves a centre by 0.1 eV, or by 0.3 for an early metal's d and 0.7 for a metal's p."}, "notes": ["Our DFT code projects the states on free atoms' orbitals, made orthogonal by Löwdin's method, and our own script averages over energy, so counts and shares are approximate.", "A shell's centre is the mean energy of the middle 80% of its filled states, over all its element's atoms, and its marks are the means around their 10% and 90% points. Its count includes its share of the bonds, so a formally empty shell has one too.", "Energies are from the Fermi level, and states are counted down to −12 eV, or −17 for Si 3p. A shell may have gaps between its marks, so its centre is a mean and needn't be a level. Weight in a distant band can pull a mark far out, and the centre too.", "Densities of states are of both spins, and are converged to about 5%, except beside narrow peaks and in dips. Those at the Fermi level are averaged over about 0.1 eV, so beside a steep edge they take in its tail.", "The rest of the states lies in shells that aren't named, such as most elements' outer s, or in no orbital, as between the atoms. Most metals' empty p shells aren't projected on, so their neighbours' counts and shares take in part of that weight.", "The empty d shell of Ca is projected on for the shares, and not for the counts.", "The d shell of Ca is wide enough to take in part of the neighbours' states, so its weight at the Fermi level can be too high.", "The remaining notes are on the crystal's structure and ground state.", "r²SCAN can give a metal moments that are too large, or that the real one lacks, and can choose the wrong order.", "r²SCAN's large moments on Mn made several metals' volumes over 5% too large in our tests."], "values": {"filled_shells": {"Mn 3d": {"electrons_per_atom": 5.7, "centre_eV": -3.09, "lower_mark_eV": -4.4, "upper_mark_eV": -1.1}, "Si 3p": {"electrons_per_atom": 3.6, "centre_eV": -3.06, "lower_mark_eV": -5.8, "upper_mark_eV": -1.1}}, "states_at_the_fermi_level_per_eV_per_atom": 0.33, "mean_states_per_eV_per_atom_in_ranges_from_the_fermi_level": {"−1.5 to 0 eV": 0.47, "−0.3 to 0 eV": 0.28, "0 to 0.3 eV": 0.52, "0 to 1.5 eV": 0.69}, "shares_at_the_fermi_level_percent": {"Mn 3d": 61, "Si 3p": 18, "Ca 3d": 9, "the rest": 13}, "states_at_the_fermi_level_per_eV_per_atom_of_its_element": {"Ca 3d": 0.15, "Mn 3d": 0.51, "Si 3p": 0.15}}, "structure": {"cell": {"a": 4.104, "c": 10.438}, "sites": [["Ca", "2a", 0, 0, 0], ["Mn", "4d", 0, 0.5, 0.25], ["Si", "4e", 0, 0, 0.384]], "relaxed_in": "r²SCAN", "starting_structure": "a calculated one from the Open Quantum Materials Database"}, "ground_state": {"method": "r²SCAN", "program": "our DFT code", "energy_above_hull_meV_per_atom": 0, "magnetic_order": "antiferromagnetic"}, "notes_on_the_results": {"notes": ["Within 1.5 eV of the Fermi level the density of states, per eV and atom and averaged over about 0.1 eV, is highest (1.51) at +1.45 eV. Within 1.5 eV of the Fermi level it is lowest (0.28) at −0.15 eV."]}, "run_times": {"this_property": ["Our DFT code, r²SCAN single point with density of states, 2 runs (5 atoms, 9×9×9 k-mesh, 17×17×17 k-mesh for the density of states, spin-polarised): 25 to 27 s each on 16 vCPUs (AMD EPYC).", "Of these, the runs added for the analysis of the shells (methods run: r²SCAN) used 6.7 vCPU-minutes.", "Of these, the runs added for the analysis of the Fermi level (methods run: r²SCAN) used 7.2 vCPU-minutes.", "A calculation may also rest on runs that weren't added for it."]}}